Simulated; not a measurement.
{"material": "amorphous Ta₅₄Y₂₉Zr₁₇ oxide", "family": "amorphous high-κ oxides", "design": {"base": "Ta", "second": "Zr", "second_percent": 17, "third": "Y", "third_percent": 29, "fourth": null, "fourth_percent": 0, "nitrogen": 0}, "nominal_atomic_percent": {"O": 68.0, "Ta": 17.28, "Y": 9.28, "Zr": 5.44}, "method": "One cell of this glass, which learned potentials quenched from the melt and DFT then relaxed. One cell's values scatter about the glass's. Springs kept the hot anions from pairing. So fast a quench leaves more disorder than a real glass has, and the composition may really crystallise or unmix. VASP then calculated the cells in r²SCAN+rVV10 at one k-point, without spin. A cell counts as relaxed if no force is over 0.15 eV/Å. A learned potential proposes how the ions follow a strain or a field, and directions in which it slides are pinned. That can leave one cell's modulus a fifth too high. The moduli are Voigt's averages, an upper bound. Neighbours are counted within 1.32 times the cation's usual distance to its three nearest anions, and their means are over the cations. The mean bond length averages each kind of bond's median. The formation energy is from the elements' crystals and molecules, whose runs had their own cutoff and k-meshes, with no correction. The electrons' responses are plain r²SCAN's. The spectrum is of independent electrons on a finer mesh, with the empty bands raised by HSE06's shift. Tauc's line is fitted where α is 30,000 to 200,000 per cm, and no gap is given where it ends well below the cells' lowest transitions. The index is at 633 nm, from ε∞ in a finite field, with that spectrum's dispersion.", "check_against_measurements": {"summary": "Against measurements on dense films and bulk glasses of oxides and oxynitrides, this method's mean error, and its root-mean-square error in a change, were: density 1% low and 5% (45 cases); Young's modulus 18% low and 21% (29 cases); index 1% high and 3% (34 cases); dielectric constant κ 3% low and 37% (76 cases); Tauc gap 13% low and 23% (31 cases, and 1 with no value). Over amorphous materials of all sorts, they were 1% high and 2% for 50 bond lengths, and 1% high and 13% for 53 coordination numbers. No formation energy or thermal conductivity was compared.", "properties": {"density": {"bar": "met", "least_change_taken_as_resolved": "12%"}, "Young's modulus": {"bar": "missed, with an error in a change of 21% (23% among films), against a bar of 11% and 64% for predicting no change", "least_change_taken_as_resolved": "26%"}, "refractive index": {"bar": "missed, with an error in a change of 4.1% among films, against a bar of 3.5% and 19% for predicting no change", "least_change_taken_as_resolved": "7%"}, "dielectric constant κ": {"bar": "missed, with an error in a change of 37% (45% among films), against a bar of 15% and 90% for predicting no change", "least_change_taken_as_resolved": "57%"}, "Tauc gap": {"bar": "missed, with an error in a change of 23%, against a bar of 9% and 39% for predicting no change", "least_change_taken_as_resolved": "26%"}, "mean bond length": {"bar": "missed, with an error in a change of 2.7% among films, against a bar of 2% and 22% for predicting no change", "least_change_taken_as_resolved": "4%"}, "mean coordination number": {"bar": "missed, with an error in a change of 13% (15% among films), against a bar of 10% and 69% for predicting no change", "least_change_taken_as_resolved": "17%"}}}, "atoms_in_the_cell": {"O": 68, "Ta": 17, "Y": 9, "Zr": 6}, "density_g_per_cm3": 7.05, "youngs_modulus_gpa": 104.811, "mean_coordination": 6.25, "mean_bond_length_angstrom": 2.107, "formation_energy_ev_per_atom": -3.394, "bulk_modulus_gpa": 98.688, "shear_modulus_gpa": 39.611, "failures": [], "structure_from_the_learned_potential": {"cubic_cell_side_angstrom": 11.026, "positions_angstrom": {"O": [[2.054, 3.723, 8.92], [7.086, 7.935, 0.441], [5.481, 2.225, 10.055], [1.329, 8.957, 9.686], [1.57, 2.079, 2.36], [6.144, 10.785, 0.339], [2.2, 2.276, 6.375], [9.257, 6.37, 3.442], [7.203, 4.097, 9.912], [5.772, 8.982, 2.67], [6.461, 2.745, 5.453], [2.464, 5.839, 10.425], [10.526, 2.142, 6.268], [7.794, 4.55, 4.691], [1.94, 8.268, 6.845], [3.231, 8.445, 4.447], [8.933, 2.012, 0.806], [3.347, 10.714, 6.71], [9.566, 10.443, 8.897], [10.626, 1.663, 8.937], [2.838, 0.254, 9.225], [9.394, 7.663, 5.683], [6.831, 9.831, 8.526], [7.323, 0.51, 2.414], [4.116, 9.004, 8.802], [0.564, 10.386, 7.062], [0.328, 3.634, 0.081], [10.455, 7.907, 7.824], [5.876, 1.02, 7.618], [9.066, 10.428, 6.186], [9.971, 4.087, 2.768], [5.267, 3.739, 7.91], [7.876, 3.992, 7.411], [6.595, 6.173, 3.111], [9.997, 4.556, 5.819], [4.38, 6.929, 6.874], [4.205, 5.907, 4.491], [0.994, 6.214, 2.275], [0.8, 7.044, 5.014], [6.569, 9.065, 6.086], [8.88, 10.1, 0.321], [3.641, 7.716, 1.836], [10.972, 6.608, 10.555], [3.975, 2.35, 4.162], [0.276, 9.009, 1.653], [1.109, 4.317, 4.497], [10.372, 0.594, 2.714], [3.175, 2.822, 0.274], [10.93, 4.956, 8.212], [5.52, 6.197, 9.359], [6.961, 0.209, 4.939], [7.029, 3.251, 2.397], [2.566, 10.202, 2.09], [3.431, 4.531, 2.35], [7.786, 1.423, 9.781], [1.738, 0.172, 4.382], [8.251, 1.528, 7.205], [7.038, 6.47, 6.45], [5.449, 5.349, 0.682], [8.146, 6.901, 9.22], [8.255, 5.449, 0.949], [5.007, 1.786, 1.876], [0.162, 0.857, 0.283], [2.308, 5.335, 6.592], [4.502, 10.981, 4.105], [10.76, 9.615, 4.36], [8.308, 9.212, 3.004], [8.776, 1.954, 4.264]], "Ta": [[7.007, 5.898, 10.527], [7.139, 10.701, 6.842], [8.624, 3.119, 5.727], [6.78, 2.7, 8.455], [2.987, 6.834, 5.728], [0.064, 5.677, 3.714], [8.074, 4.888, 2.733], [2.44, 9.602, 8.293], [3.327, 2.722, 2.168], [3.973, 9.434, 3.117], [7.198, 9.529, 1.384], [11.02, 8.524, 6.11], [10.202, 0.627, 7.374], [9.493, 0.664, 10.429], [0.711, 10.323, 2.856], [3.046, 0.94, 5.38], [0.814, 5.02, 9.896]], "Y": [[9.841, 8.372, 9.857], [6.023, 7.821, 7.966], [5.731, 4.818, 5.974], [9.094, 6.05, 7.298], [1.666, 1.871, 10.011], [4.152, 4.389, 9.834], [5.103, 0.001, 9.429], [7.564, 7.646, 4.534], [1.726, 7.642, 0.635]], "Zr": [[0.932, 3.882, 6.519], [6.786, 1.88, 0.717], [10.699, 2.515, 1.731], [8.801, 10.946, 3.976], [6.025, 1.647, 3.818], [4.664, 6.101, 2.39]]}}, "structure_relaxed_by_dft": {"cubic_cell_side_angstrom": 10.909, "positions_angstrom": {"O": [[2.036, 3.684, 8.817], [7.001, 7.789, 0.412], [5.363, 2.164, 9.939], [1.206, 8.849, 9.605], [1.508, 1.845, 2.41], [6.017, 10.618, 0.352], [2.183, 2.181, 6.404], [9.115, 6.323, 3.379], [7.118, 3.96, 9.846], [5.769, 8.827, 2.718], [6.394, 2.684, 5.529], [2.431, 5.792, 10.318], [10.405, 2.142, 6.095], [7.636, 4.506, 4.641], [1.865, 8.197, 6.76], [3.099, 8.42, 4.339], [8.837, 2.037, 0.742], [3.453, 10.532, 6.759], [9.465, 10.357, 8.761], [10.494, 1.698, 8.865], [2.779, 0.209, 9.176], [9.213, 7.684, 5.518], [6.796, 9.667, 8.501], [7.281, 0.456, 2.34], [4.027, 8.809, 8.836], [0.643, 10.328, 7.024], [0.329, 3.608, 0.09], [10.287, 7.868, 7.686], [5.822, 0.953, 7.518], [9.067, 10.256, 6.155], [9.824, 4.032, 2.802], [5.193, 3.679, 7.812], [7.882, 3.942, 7.376], [6.455, 6.108, 3.022], [9.911, 4.564, 5.655], [4.287, 6.957, 6.752], [4.125, 5.898, 4.385], [0.965, 6.148, 2.241], [0.731, 6.98, 4.969], [6.432, 8.949, 6.061], [8.794, 9.953, 0.299], [3.585, 7.734, 1.767], [10.799, 6.543, 10.438], [3.994, 2.36, 4.215], [0.497, 9.099, 1.744], [1.149, 4.236, 4.396], [10.191, 0.71, 2.694], [3.108, 2.727, 0.344], [10.821, 4.928, 8.06], [5.434, 6.043, 9.23], [6.981, 0.118, 4.901], [6.942, 3.206, 2.353], [2.773, 10.405, 2.005], [3.37, 4.412, 2.35], [7.66, 1.339, 9.657], [1.891, 0.12, 4.419], [8.198, 1.484, 7.113], [6.9, 6.376, 6.344], [5.364, 5.25, 0.668], [8.019, 6.778, 9.069], [8.219, 5.346, 0.893], [4.971, 1.727, 1.92], [0.18, 0.8, 0.317], [2.358, 5.249, 6.493], [4.586, 10.869, 4.151], [10.727, 9.713, 4.29], [8.285, 9.078, 2.943], [8.511, 1.93, 4.185]], "Ta": [[6.928, 5.802, 10.415], [7.109, 10.538, 6.816], [8.527, 3.099, 5.654], [6.717, 2.654, 8.33], [2.893, 6.823, 5.623], [0.029, 5.597, 3.684], [7.941, 4.875, 2.696], [2.38, 9.444, 8.248], [3.288, 2.595, 2.231], [3.973, 9.398, 3.066], [7.136, 9.408, 1.361], [10.832, 8.538, 5.97], [10.15, 0.665, 7.28], [9.397, 0.649, 10.31], [0.884, 10.559, 2.765], [3.173, 0.907, 5.447], [0.79, 4.984, 9.764]], "Y": [[9.644, 8.272, 9.705], [5.927, 7.701, 7.914], [5.555, 4.753, 5.866], [8.983, 6.029, 7.123], [1.651, 1.834, 9.914], [4.097, 4.29, 9.747], [5.006, 10.863, 9.331], [7.334, 7.611, 4.45], [1.654, 7.591, 0.621]], "Zr": [[0.959, 3.844, 6.429], [6.688, 1.866, 0.684], [10.551, 2.539, 1.714], [8.804, 10.766, 3.936], [6.107, 1.618, 3.808], [4.524, 6.051, 2.322]]}}, "run_times": ["melt and quench on the learned potential PET-MAD-S 1.6 (with VASP's single points, to correct its pressure), 6 runs (97 to 103 atoms): 7,507 to 9,701 s each on 4 vCPUs (AMD EPYC).", "r²SCAN+rVV10 relaxation in VASP, 6 runs (97 to 103 atoms): 493 to 1,508 s each on 16 vCPUs (AMD EPYC, Intel Xeon).", "r²SCAN response to a field in VASP, 4 runs (97 to 100 atoms): 1,550 to 3,199 s each on 16 vCPUs (AMD EPYC).", "r²SCAN+rVV10 force constants in VASP, 4 runs (97 to 100 atoms): 458 to 779 s each on 16 vCPUs (AMD EPYC, Intel Xeon).", "r²SCAN+rVV10 elastic constants in VASP, 6 runs (97 to 103 atoms): 488 to 1,663 s each on 16 vCPUs (AMD EPYC, Intel Xeon).", "HSE06 levels in VASP, 4 runs (97 to 100 atoms): 199 to 280 s each on 16 vCPUs (AMD EPYC, Intel Xeon).", "r²SCAN optical spectrum in VASP, 4 runs (97 to 100 atoms): 596 to 1,113 s each on 16 vCPUs (AMD EPYC)."]}